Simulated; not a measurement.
{"film": "amorphous In–Ga–Zn oxide (In:Ga:Zn = 2:3:1)", "defect": "one added H", "method": "Plane-wave PAW DFT in VASP 6.6.1, with the potentials In_d, Ga_d_GW, Zn, O and H, at 450 eV, in a periodic amorphous cell of about 72 metal atoms, made self-consistent at the one k-point (¼, ¼, ¼). Each run begins with a rough one in PBEsol, which in a charged cell gives a BRMIX warning, as it starts from neutral atoms. Every run is a single point at a structure that r²SCAN relaxed in our DFT code, in a cell that a learned potential had quenched. A defect's structure is a minimum from a search about one site. It needn't be the lowest there, nor its charge the stable one. The cell has one defect for about 100 O, and a uniform background cancels any charge. Its O are matched to the perfect film's by the least movement, which also names any vacant site, and a distance from the defect is from the nearest of that site and its H. The O K edge is the absorption of X-rays by one O's 1s electron, in the dipole approximation, as the mean of three polarisations. The cell is made self-consistent, without spin, with a whole 1s electron or half of one taken from that O and from the cell, in the meta-GGA r²SCAN or LAK. With that density held, the empty levels are found at four special k-points. A line's energy is its level, plus the cost in total energy of the whole hole in the same functional, plus one constant for each method, which puts crystalline ZnO's highest peak at 537.6 eV, the median of seven published spectra, which span 1.1 eV. Lines are Gaussians, 1 eV wide at half height, and there are no vibrations or excitations of a second electron. Everything is for 528 to 548 eV. The edge is where the cross-section first reaches 0.25 Mb, the mean energy is weighted by it, and a peak is a maximum that stands out by 3% of the highest. An initial-state shift is the depth of r²SCAN's 1s level with no hole, less the mean in the perfect cell. For that, the levels of the half of the atoms that lie furthest from the defect are aligned with the perfect cell's. The O is the hydroxyl's, or at a vacancy the one within 4 Å whose level the vacancy changes most, up or down. It's compared with the O at the same site of the perfect film. A film's spectrum would be the mean over all its O. The initial-state shifts aren't corrected for the charged defect's periodic images or background. In, Ga and Zn count as bonded to O within 2.65, 2.35 and 2.5 Å, and to H within 2.45, 2.2 and 2.25, and H to O within 1.3.", "film's_making": "The film is modelled by 8 cubic, periodic and stoichiometric cells of 174 atoms, with no surface and no hydrogen of their own. A learned potential cooled each from a melt, at 10 K/ps from 1,900 to 700 K, at no pressure. r²SCAN relaxed the cells to zero pressure, though a cube keeps a shear stress of about 1 GPa, and aged them: it put a vacancy (neutral, and +2) or a proton at each O, or a hydride beside each metal atom, relaxed, undid that and relaxed again, and kept any form that was over 0.04 eV lower with no O–O or metal–metal bond. A wider search can still find lower ones. A sputtered or ALD film isn't made so, and its structure may differ.", "known_errors": "At three sites in r²SCAN with a whole hole, a 3×3×3 mesh in place of the four k-points changed the cross-section by 1% on average, and moved the edge and peaks by at most 0.1 eV, though a faint peak can come or go. No larger cell was tried, and no second code has repeated a spectrum.", "lab_check": "Six measured peaks of crystalline β-Ga₂O₃, In₂O₃ and Mg(OH)₂ were compared with our nearest ones. On the scale that we had fixed beforehand, from the highest peaks of ZnO and MgO, r²SCAN's with a whole hole were 1.0 eV off on average, or 30% of the peaks' spacing, which misses our bar of 15%. That matched different peaks of MgO, so after seeing the spectra we set the scale here on ZnO alone. On it the miss is 0.5 eV (15%) with a whole hole in either functional, which is no fresh test. Half a hole does as well on the oxides, but gives no separate first peak in the hydroxide. The heights weren't checked, and we found no measured spectrum of a film like these or of a defect.", "series": "O K edges: added H atoms in amorphous In–Ga–Zn oxide (In:Ga:Zn = 2:3:1)", "cell": {"name": "cell 7, site 93, from a later search", "atoms_with_no_defect": "In24 Ga36 Zn12 O102", "side_Å": 12.98, "film's_density_g/cm³": 5.81}, "charge": "+1", "hydrogen_is": "a hydroxyl", "atoms_within_4_Å_of_the_defect_or_described_below,_by_their_numbers_in_this_cell,_xyz_in_Å": "H 174: 0.00 0.00 0.00; O 166: 0.51 -0.83 -0.31; O 125: -0.66 1.30 0.64; Ga 46: 0.26 1.13 2.22; In 10: 0.13 -0.82 -2.47; O 155: 1.98 0.94 1.43; Zn 69: -0.35 -2.64 -0.06; O 142: -1.03 0.88 -2.30; In 2: 2.54 -0.97 0.64; Ga 26: -2.35 1.05 1.15; O 109: 1.74 1.02 -2.48; O 126: -0.77 -0.13 3.11; Ga 25: 0.28 2.21 -2.41; O 93: -1.20 -2.39 -1.90; O 170: -3.11 -0.64 0.94; Zn 62: 2.18 2.55 0.12; O 96: 0.62 3.28 -0.98; O 108: 1.44 -3.12 0.70", "O": "atom 166", "is": "a hydroxyl's O", "neighbours_(and_how_many_O_each_metal_has)": "Zn at 2.02 Å (4 O), In at 2.19 Å (6 O), In at 2.25 Å (6 O); H at 1.017 Å", "from_the_defect_Å": 1.02, "in_the_perfect_film": "Zn at 1.96 Å (4 O), In at 2.02 Å (4 O), In at 2.08 Å (5 O)", "moved_from_there_Å": 0.4, "initial-state_shift_in_r²SCAN_eV": 0.77, "of_which_the_change_from_the_perfect_film_eV": 1.2, "absorption_in_the_perfect_film": {"cross-section_in_Mb_at_every_0.5_eV_from_528_eV": {"r²SCAN, whole hole": "0.00 0.00 0.00 0.00 0.01 0.04 0.10 0.24 0.47 0.76 0.93 0.85 0.70 0.66 0.72 0.75 0.66 0.62 0.74 0.79 0.68 0.59 0.56 0.52 0.50 0.52 0.57 0.57 0.49 0.44 0.38 0.31 0.28 0.28 0.31 0.33 0.34 0.37 0.39 0.37 0.34", "r²SCAN, half a hole": "0.00 0.00 0.00 0.01 0.02 0.06 0.14 0.27 0.46 0.70 0.88 0.84 0.78 0.81 0.85 0.78 0.70 0.80 0.93 0.90 0.80 0.74 0.71 0.67 0.65 0.68 0.72 0.65 0.60 0.56 0.45 0.38 0.34 0.35 0.37 0.39 0.42 0.44 0.42 0.38 0.37", "LAK, whole hole": "0.00 0.00 0.00 0.00 0.01 0.05 0.12 0.26 0.50 0.79 0.94 0.83 0.68 0.64 0.71 0.73 0.64 0.61 0.71 0.72 0.63 0.55 0.53 0.50 0.48 0.52 0.57 0.55 0.47 0.42 0.37 0.30 0.27 0.28 0.31 0.33 0.34 0.37 0.38 0.35 0.33"}, "peaks_in_eV_(and_Mb)": {"r²SCAN, whole hole": "533.0 (0.94), 535.4 (0.75), 537.4 (0.79), 541.2 (0.58), 547.0 (0.39)", "r²SCAN, half a hole": "533.1 (0.89), 534.9 (0.85), 537.1 (0.94), 540.9 (0.72), 546.5 (0.44)", "LAK, whole hole": "533.0 (0.94), 535.3 (0.74), 537.3 (0.74), 541.1 (0.57), 546.9 (0.38)"}, "edge_eV": {"r²SCAN, whole hole": 531.54, "r²SCAN, half a hole": 531.44, "LAK, whole hole": 531.48}, "mean_energy_eV": {"r²SCAN, whole hole": 538.41, "r²SCAN, half a hole": 538.6, "LAK, whole hole": 538.36}}, "absorption_with_the_defect": {"cross-section_in_Mb_at_every_0.5_eV_from_528_eV": {"r²SCAN, whole hole": "0.00 0.00 0.00 0.00 0.00 0.00 0.00 0.00 0.01 0.04 0.16 0.43 0.76 0.93 0.76 0.57 0.53 0.55 0.57 0.61 0.78 1.07 1.30 1.24 1.09 0.94 0.80 0.76 0.74 0.68 0.62 0.62 0.59 0.51 0.43 0.39 0.36 0.34 0.31 0.30 0.29", "r²SCAN, half a hole": "0.00 0.00 0.00 0.00 0.00 0.00 0.00 0.01 0.03 0.09 0.22 0.42 0.69 0.86 0.82 0.72 0.60 0.51 0.45 0.44 0.50 0.62 0.84 1.03 1.14 1.14 1.07 1.10 1.18 1.12 0.98 0.92 0.86 0.72 0.62 0.55 0.50 0.44 0.41 0.37 0.35", "LAK, whole hole": "0.00 0.00 0.00 0.00 0.00 0.00 0.00 0.00 0.01 0.04 0.16 0.45 0.81 0.93 0.70 0.54 0.52 0.55 0.59 0.62 0.78 1.07 1.25 1.14 1.01 0.92 0.80 0.74 0.72 0.67 0.61 0.60 0.59 0.51 0.43 0.39 0.36 0.34 0.31 0.29 0.28"}, "peaks_in_eV_(and_Mb)": {"r²SCAN, whole hole": "534.5 (0.93), 539.1 (1.31)", "r²SCAN, half a hole": "534.6 (0.86), 540.2 (1.15), 542.0 (1.18)", "LAK, whole hole": "534.4 (0.94), 539.0 (1.25)"}, "edge_eV": {"r²SCAN, whole hole": 533.2, "r²SCAN, half a hole": 533.09, "LAK, whole hole": 533.19}, "mean_energy_eV": {"r²SCAN, whole hole": 539.79, "r²SCAN, half a hole": 540.4, "LAK, whole hole": 539.78}}, "change_from_the_perfect_film_eV": {"edge": {"r²SCAN, whole hole": 1.66, "r²SCAN, half a hole": 1.64, "LAK, whole hole": 1.71}, "mean energy": {"r²SCAN, whole hole": 1.38, "r²SCAN, half a hole": 1.81, "LAK, whole hole": 1.42}}, "run_times": ["r²SCAN ground state, with core levels and field gradients, in VASP, 2 runs (174 to 175 atoms): 748 to 753 s each on 16 vCPUs (AMD EPYC).", "r²SCAN single point with a core hole, and its absorption at that density, in VASP, 2 runs (174 to 175 atoms): 2,297 to 3,343 s each on 16 vCPUs (AMD EPYC, Intel Xeon).", "r²SCAN single point with half a core hole, and its absorption at that density, in VASP, 2 runs (174 to 175 atoms): 2,108 to 2,283 s each on 16 vCPUs (AMD EPYC).", "LAK single point with a core hole, and its absorption at that density, in VASP, 2 runs (174 to 175 atoms): 2,477 to 2,584 s each on 16 vCPUs (AMD EPYC, Intel Xeon).", "LAK ground state, with core levels and field gradients, in VASP, 2 runs (174 to 175 atoms): 772 to 1,134 s each on 16 vCPUs (AMD EPYC, Intel Xeon)."]}